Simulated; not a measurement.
{"material": "amorphous As₁₈Ge₁₇Sb₉Se₅₆", "family": "selector and phase-change alloys", "design": {"base": "Se", "second": "Sb", "second_percent": 9, "third": "As", "third_percent": 18, "fourth": "Ge", "fourth_percent": 17}, "nominal_atomic_percent": {"As": 18.0, "Ge": 17.0, "Sb": 9.0, "Se": 56.0}, "method": "One cell of this glass, which learned potentials quenched from the melt and DFT then relaxed. One cell's values scatter about the glass's. The melts were cooled under a load, which was chosen to bring six trial glasses near their measured densities. So fast a quench leaves more disorder than a real glass has, and the composition may really crystallise or unmix. VASP then calculated the cells in r²SCAN+rVV10 at one k-point, without spin. A cell counts as relaxed if no force is over 0.15 eV/Å. A learned potential proposes how the ions follow a strain or a field, and directions in which it slides are pinned. That can leave one cell's modulus a fifth too high. The moduli are Voigt's averages, an upper bound. Neighbours are counted within 0.4 Å of the sum of their covalent radii but not across four-membered rings, and their means are over the atoms. The mean bond length averages each kind of bond's median. The formation energy is from the elements' crystals and molecules, whose runs had their own cutoff and k-meshes, with no correction. The electrons' responses are plain r²SCAN's. The spectrum is of independent electrons on a finer mesh, with the empty bands raised by HSE06's shift. Tauc's line is fitted where α is 100,000 to 400,000 per cm. The index is at 1550 nm, from that spectrum alone. The index leaves out the defects' absorption, below the Tauc gap or under 0.25 eV in r²SCAN. A nearly gapless cell's index can be a fifth from the others'.", "check_against_measurements": {"summary": "Against measurements on chalcogenide films and glasses, this method's mean error, and its root-mean-square error in a change, were: density 3% low and 4% (32 cases, and 1 with no value); Young's modulus 14% low and 20% (32 cases); index 7% high and 11% (18 cases); dielectric constant κ 4% high and 24% (8 cases, and 2 with no value); Tauc gap 22% low and 29% (27 cases). Over amorphous materials of all sorts, they were 1% high and 2% for 50 bond lengths, and 1% high and 13% for 53 coordination numbers. Between like materials the Tauc gap did no better than predicting no change. There were too few cases to judge dielectric constant κ. No formation energy or thermal conductivity was compared.", "properties": {"density": {"bar": "met", "least_change_taken_as_resolved": "10%"}, "Young's modulus": {"bar": "missed, with an error in a change of 20%, against a bar of 13% and 44% for predicting no change", "least_change_taken_as_resolved": "22%"}, "refractive index": {"bar": "missed, with an error in a change of 11%, against a bar of 3.5% and 22% for predicting no change", "least_change_taken_as_resolved": "13%"}, "mean bond length": {"bar": "missed, with an error in a change of 2.7% among films, against a bar of 2% and 22% for predicting no change", "least_change_taken_as_resolved": "4%"}, "mean coordination number": {"bar": "missed, with an error in a change of 13% (15% among films), against a bar of 10% and 69% for predicting no change", "least_change_taken_as_resolved": "17%"}}, "failed": {"Tauc gap, between like materials": "an error in a change of 29%, against a bar of 9% and 24% for predicting no change"}}, "atoms_in_the_cell": {"As": 17, "Ge": 17, "Sb": 9, "Se": 55}, "density_g_per_cm3": 4.614, "youngs_modulus_gpa": 17.316, "mean_coordination": 2.612, "mean_bond_length_angstrom": 2.459, "formation_energy_ev_per_atom": -0.144, "static_dielectric_constant": 11.413, "refractive_index": 2.873, "tauc_gap_ev": 1.424, "bulk_modulus_gpa": 14.901, "shear_modulus_gpa": 6.628, "electronic_dielectric_constant": 7.804, "hse06_gap_between_levels_at_gamma_ev": 1.518, "failures": [], "structure_from_the_learned_potential": {"cubic_cell_side_angstrom": 14.137, "positions_angstrom": {"As": [[9.878, 6.403, 1.553], [2.331, 2.566, 10.422], [13.677, 0.618, 1.139], [2.724, 8.408, 1.596], [4.847, 3.065, 2.014], [1.864, 13.792, 6.659], [9.18, 8.536, 2.638], [8.655, 12.641, 13.559], [11.967, 7.229, 4.313], [13.654, 13.071, 6.022], [12.97, 3.011, 1.284], [3.725, 11.977, 3.054], [7.517, 11.272, 11.711], [1.909, 13.713, 9.127], [4.844, 2.718, 12.877], [2.288, 6.539, 7.19], [5.918, 3.509, 10.648]], "Ge": [[10.375, 1.228, 4.33], [7.068, 7.825, 12.901], [2.604, 3.01, 5.123], [13.549, 2.735, 3.672], [12.653, 2.993, 9.998], [0.355, 7.692, 13.87], [7.811, 5.056, 1.152], [4.454, 5.808, 4.415], [2.112, 10.87, 1.544], [0.663, 11.094, 12.268], [8.117, 1.815, 12.524], [7.105, 13.882, 5.178], [0.619, 4.265, 12.818], [8.223, 6.947, 9.683], [9.592, 9.927, 11.882], [9.402, 10.25, 8.172], [13.669, 13.384, 9.48]], "Sb": [[0.192, 10.731, 4.821], [5.203, 8.778, 6.073], [9.905, 4.168, 8.014], [6.088, 11.751, 7.848], [9.559, 7.809, 5.265], [11.103, 13.854, 1.461], [13.024, 6.658, 9.207], [7.575, 11.63, 2.646], [2.656, 11.162, 8.81]], "Se": [[7.531, 5.069, 8.177], [10.884, 5.238, 3.397], [3.731, 5.182, 2.277], [12.961, 11.739, 7.941], [10.736, 9.974, 6.217], [14.045, 4.333, 8.602], [2.81, 7.51, 4.977], [11.015, 6.488, 7.571], [5.458, 14.136, 6.84], [13.183, 6.049, 12.789], [2.798, 11.04, 5.065], [12.081, 0.96, 8.907], [2.661, 7.88, 13.374], [9.932, 0.284, 12.484], [7.527, 1.791, 10.248], [9.442, 7.714, 12.748], [3.156, 1.195, 12.212], [1.158, 3.687, 0.871], [8.593, 1.469, 5.855], [4.811, 11.858, 10.105], [1.328, 9.737, 10.48], [0.895, 4.486, 4.367], [13.268, 9.654, 13.381], [7.447, 8.871, 8.12], [0.387, 7.989, 7.471], [13.254, 12.84, 11.757], [6.452, 10.084, 13.485], [5.342, 10.241, 2.74], [4.159, 7.698, 8.241], [7.952, 11.666, 5.235], [10.951, 9.776, 9.94], [6.484, 6.919, 4.728], [1.303, 1.97, 6.79], [14.102, 11.489, 2.356], [0.404, 0.581, 3.379], [11.566, 8.87, 2.549], [6.689, 14.079, 2.855], [3.759, 1.593, 3.602], [8.623, 4.057, 13.194], [10.507, 11.145, 13.742], [7.012, 3.687, 2.945], [6.06, 7.042, 10.957], [8.518, 12.438, 8.585], [0.559, 7.479, 2.08], [10.695, 4.209, 10.529], [2.53, 4.76, 11.507], [11.975, 2.578, 5.435], [2.429, 11.97, 13.598], [13.61, 2.324, 12.058], [6.108, 6.641, 0.588], [4.298, 2.69, 9.088], [10.022, 2.0, 2.108], [6.285, 0.929, 13.687], [10.987, 13.113, 3.96], [4.392, 4.216, 6.133]]}}, "structure_relaxed_by_dft": {"cubic_cell_side_angstrom": 14.195, "positions_angstrom": {"As": [[9.759, 6.629, 1.603], [2.581, 2.708, 10.499], [13.716, 0.608, 1.137], [2.721, 8.389, 1.489], [4.853, 3.007, 2.165], [1.927, 14.054, 6.918], [9.047, 8.601, 2.956], [8.623, 12.577, 13.637], [12.083, 7.322, 4.183], [13.799, 13.266, 6.147], [12.896, 2.977, 1.315], [3.803, 12.05, 2.808], [7.488, 11.175, 11.788], [1.891, 13.881, 9.366], [4.949, 2.791, 13.048], [2.09, 6.885, 7.028], [6.205, 3.727, 10.939]], "Ge": [[10.422, 1.008, 4.353], [7.011, 7.7, 12.821], [2.545, 3.154, 5.228], [13.538, 2.718, 3.688], [12.844, 3.174, 10.061], [0.368, 7.752, 13.77], [7.857, 5.041, 1.159], [4.431, 5.968, 4.344], [2.071, 10.842, 1.487], [0.531, 11.161, 12.278], [8.281, 1.817, 12.722], [7.154, 13.705, 5.272], [0.641, 4.309, 12.907], [8.275, 6.95, 9.634], [9.579, 9.869, 11.983], [9.459, 10.194, 8.285], [13.695, 13.584, 9.622]], "Sb": [[0.418, 10.941, 4.943], [4.942, 9.115, 5.742], [9.838, 3.864, 8.104], [6.084, 11.616, 7.924], [9.799, 7.668, 5.539], [11.215, 13.686, 1.487], [12.743, 6.651, 8.965], [7.632, 11.519, 2.657], [2.505, 11.307, 8.821]], "Se": [[7.626, 5.082, 8.074], [10.919, 5.327, 3.294], [3.675, 5.111, 2.296], [13.022, 11.953, 8.038], [10.942, 9.837, 6.452], [0.216, 4.633, 9.007], [2.763, 7.785, 4.721], [11.513, 5.592, 6.92], [5.518, 14.013, 6.951], [13.288, 6.121, 12.649], [2.971, 11.603, 5.026], [12.21, 1.163, 8.942], [2.675, 7.978, 13.288], [9.989, 0.162, 12.627], [7.655, 1.867, 10.453], [9.388, 7.616, 12.73], [3.508, 1.166, 12.074], [1.025, 3.705, 0.931], [8.708, 1.158, 5.976], [4.713, 11.742, 10.133], [1.141, 9.828, 10.443], [0.78, 4.527, 4.372], [13.288, 9.729, 13.518], [7.612, 8.764, 7.97], [0.152, 8.209, 7.432], [13.112, 12.866, 11.812], [6.415, 9.916, 13.559], [5.323, 10.185, 2.641], [3.912, 8.126, 8.034], [7.983, 11.46, 5.242], [10.983, 9.752, 10.067], [6.414, 7.141, 4.685], [1.216, 2.139, 6.901], [14.19, 11.508, 2.447], [0.403, 0.606, 3.383], [11.399, 9.041, 2.594], [6.683, 13.988, 2.978], [3.86, 1.642, 3.934], [9.021, 3.963, 13.479], [10.488, 11.075, 13.856], [7.045, 3.73, 2.997], [6.045, 7.229, 10.745], [8.5, 12.349, 8.678], [0.572, 7.396, 1.908], [10.883, 4.497, 10.462], [2.698, 4.778, 11.82], [11.921, 2.502, 5.409], [2.324, 12.011, 13.61], [13.738, 2.366, 12.085], [6.006, 6.309, 0.282], [4.568, 3.235, 9.258], [9.993, 1.72, 2.123], [6.431, 1.047, 13.946], [11.163, 12.982, 4.015], [4.256, 4.535, 6.182]]}}, "run_times": ["melt and quench on a learned NEP in LAMMPS, and an anneal on PET-MAD-S 1.6, 6 runs (98 to 102 atoms): 887 to 941 s each on 4 vCPUs (AMD EPYC).", "r²SCAN+rVV10 relaxation in VASP, 6 runs (98 to 102 atoms): 477 to 1,629 s each on 16 vCPUs (AMD EPYC, Intel Xeon).", "r²SCAN response to a field in VASP, 4 runs (98 to 102 atoms): 1,398 to 2,499 s each on 16 vCPUs (AMD EPYC, Intel Xeon).", "r²SCAN+rVV10 force constants in VASP, 4 runs (98 to 102 atoms): 349 to 712 s each on 16 vCPUs (AMD EPYC, Intel Xeon).", "r²SCAN+rVV10 elastic constants in VASP, 6 runs (98 to 102 atoms): 565 to 1,021 s each on 16 vCPUs (AMD EPYC).", "HSE06 levels in VASP, 4 runs (98 to 102 atoms): 146 to 227 s each on 16 vCPUs (AMD EPYC).", "r²SCAN optical spectrum in VASP, 4 runs (98 to 102 atoms): 363 to 698 s each on 16 vCPUs (AMD EPYC)."]}